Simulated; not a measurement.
{"formula": "Zr4AgZn3", "space_group": "P4/mmm", "property": "electric field gradients and quadrupole couplings", "method": {"name": "r²SCAN", "program": "dft", "known_error": "In our tests on 74 crystals, 83 quadrupole couplings of various elements lay typically 10% from the measured ones, and within 25% four times in five, though small ones can be far off."}, "notes": ["The gradients are for atoms at rest. Vzz is the tensor's principal value of largest size. A coupling is the size of eQVzz/h, for the isotope's tabulated quadrupole moment Q (Stone, IAEA, INDC(NDS)-0833, 2021). A site's number counts its element's sites in the structure's order."], "caution": "Some of these results are doubtful; see the notes after them.", "values": {"sites": {"Zr": {"Vzz_1e21_V_per_m2": 1.02, "asymmetry": 0.62, "isotope": "91Zr", "quadrupole_coupling_size_MHz": 4.34, "highest_NQR_line_MHz": 1.22}, "Ag": {"Vzz_1e21_V_per_m2": -0.01}, "Zn1": {"Vzz_1e21_V_per_m2": -0.65, "asymmetry": 0.0, "Vzz_axis": "along c", "isotope": "67Zn", "quadrupole_coupling_size_MHz": 1.93, "highest_NQR_line_MHz": 0.579}, "Zn2": {"Vzz_1e21_V_per_m2": -0.06, "asymmetry": 0.0, "Vzz_axis": "along c", "isotope": "67Zn", "quadrupole_coupling_size_MHz": 0.163, "highest_NQR_line_MHz": 0.049}, "Zn3": {"Vzz_1e21_V_per_m2": -0.27, "asymmetry": 0.0, "Vzz_axis": "along c", "isotope": "67Zn", "quadrupole_coupling_size_MHz": 0.795, "highest_NQR_line_MHz": 0.238}}}, "structure": {"cell": {"a": 4.715, "c": 6.791}, "sites": [["Zr", "4i", 0, 0.5, 0.255], ["Ag", "1a", 0, 0, 0], ["Zn", "1b", 0, 0, 0.5], ["Zn", "1c", 0.5, 0.5, 0], ["Zn", "1d", 0.5, 0.5, 0.5]], "relaxed_in": "r²SCAN", "starting_structure": "a calculated one from the Alexandria database"}, "ground_state": {"method": "r²SCAN", "program": "dft", "energy_above_hull_meV_per_atom": 63, "magnetic_order": "none"}, "notes_on_the_results": {"notes": ["At Zr and Ag, a coarser mesh of k-points may change the gradient by up to a quarter, or by 0.04 × 10²¹ V/m² where it is small.", "At Ag the asymmetry comes out as 0.00. Only Vzz is given as a value, and it shows only that the gradient is near zero, since in a metal so small a one may be mostly the k-mesh's noise."]}, "run_times": {"this_property": ["r²SCAN single point with electric field gradients (8 atoms, 2,592 k-points): 21 s on 16 vCPUs (Intel Xeon).", "r²SCAN single point with electric field gradients (8 atoms, 1,200 k-points): 21 s on 4 vCPUs (AMD EPYC).", "Together these used 7.0 vCPU-minutes."]}}